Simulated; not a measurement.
{"series": "Selective deposition: Ru(EtCp)₂ [bis(ethylcyclopentadienyl)ruthenium], after SiMe₂(NMe₂)₂ [bis(dimethylamino)dimethylsilane], on two surfaces. The first is bare Ru(0001), and the second is each member in turn", "what_changes": "the second surface", "about": "These values are gathered from the members' own records, and the series may have further members that aren't given here. A pair of members is compared in the methods that have both. The methods disagree on it if two put it in opposite orders, each by more than any stated margin, and it's otherwise too close to tell if one is within that margin. Signs are counted likewise. A percentage is null where the mean size is within the margin. Agreement between methods doesn't show that they're right.", "quantities": [{"quantity": "the inhibitor's binding energy on the first clean surface less that on the second, in eV, which is negative where the first binds it more strongly", "methods_and_checks": ["Plane-wave PAW DFT, on periodic slabs. Learned potentials quenched any glass and proposed the poses and paths, and r²SCAN+rVV10 refined the lowest, so it gives the structures, bond lengths and charges. The other functionals' energies are single points on those structures, with hybrids only where the slab has a gap. A lower pose or path may exist, and only a few sorts of first reaction were searched. This method's transition states missed our check against measurements: r²SCAN+rVV10 put 18 of 19, mostly of small molecules on silicon and metals, lower against the gas than experiments do, and was off by 0.38 eV on average (76% of their mean size, or 3.7 decades in a rate at 250 °C), and rev-vdW-DF2 by 0.30 eV (59%). A second check judged r²SCAN+rVV10's mean errors by pass marks that we fixed beforehand. Its measurements are mostly of small molecules, and its desorptions mostly of weakly bound ones, near 200 K. The 55 free-energy barriers to desorption from metals were 22% off, mostly too high, which passes, but is no better than guessing one value for all (rev-vdW-DF2 was 30% off, mostly too low, and misses). Without Au and Ag r²SCAN+rVV10's error is 32%, which would miss. The 31 on bare oxides and graphite were 18% off, which passes (rev-vdW-DF2 was 29% off, and misses). The 20 prefactors of desorption were 1.5 decades off, mostly too high, which only just passes, but is no better than guessing one value for all. The 16 free-energy barriers to a first reaction on metals were 26% off, mostly too low, which misses (rev-vdW-DF2 was 26% off, mostly too low, and misses). The 14 free-energy barriers to a layer's decomposition on metals were 51% off, mostly too high, which misses, and is no better than guessing one value for all (rev-vdW-DF2 was 50% off, and misses). The worst was four times too high, in a perfect layer that left its fragments no free site, and 3 more layers gave no value. The 10 chances that a precursor reacts at a collision were 4.2 decades off, too high in 8, which misses, and is no better than guessing one value for all (rev-vdW-DF2 was 4.0 decades off, too high in 8, and misses). About half of those references are our estimates from the dose that saturates a face, whereas the calculation is for its best site. The 12 chances that H₂ or CH₄ reacts at a collision with a metal were 1.6 decades off, too high in 12, which passes (rev-vdW-DF2 was 1.0 decades off, too high in 10, and passes). The 43 full layers' densities were 27% off, which misses. On metals the outcome was right for 42 of 43 molecules that react on heating, and 18 of 27 that leave whole, which misses. Another 5 of its slowest cases hadn't ended. No rate was checked for a precursor of Mo, Ru or Hf, on a native oxide, or for any precursor on a layer. These are calculated steps on ideal slabs, and no forecast of whether or where a film grows, even where the methods agree. A rule that we built on such steps called 22 of 50 published cases of selective deposition rightly (44%), where always saying “no selectivity” gets 25."], "members": [{"member": "AlN(0001), with NH₂ on three in four of the top Al atoms and NH₃ on the rest", "r²SCAN+rVV10": -1.46, "rev-vdW-DF2": -1.11, "optB88-vdW": -0.9}, {"member": "amorphous Al₂O₃ with 7.2 OH per nm²", "r²SCAN+rVV10": -0.67, "rev-vdW-DF2": -0.36, "optB88-vdW": -0.09}, {"member": "amorphous HfO₂ with 6.7 OH per nm²", "r²SCAN+rVV10": -0.84, "rev-vdW-DF2": -0.67, "optB88-vdW": -0.39}, {"member": "amorphous SiO₂ with 4.1 OH per nm²", "r²SCAN+rVV10": -0.78, "rev-vdW-DF2": -0.4, "optB88-vdW": -0.21}, {"member": "amorphous Si₃N₄ with 4.3 NH₂ and 4.3 NH per nm²", "r²SCAN+rVV10": -1.32, "rev-vdW-DF2": -0.97, "optB88-vdW": -0.74}, {"member": "amorphous Ta₂O₅ with 4.7 OH per nm²", "r²SCAN+rVV10": -0.66, "rev-vdW-DF2": -0.39, "optB88-vdW": -0.15}, {"member": "amorphous TiO₂ with 4.1 OH per nm²", "r²SCAN+rVV10": -0.69, "rev-vdW-DF2": -0.48, "optB88-vdW": -0.24}, {"member": "hydroxylated monoclinic ZrO₂(-111), with 4.5 bridging OH per nm²", "note": "Its binding on ZrO₂ has these doubts. The face has rearranged under the bound molecule, in that 1 of its Zr–O bonds parted. The binding includes that, and no barrier to it was searched for.", "r²SCAN+rVV10": -0.49, "rev-vdW-DF2": -0.34, "optB88-vdW": -0.08}, {"member": "methylated amorphous SiO₂ (a model of SiOCH), with 2.8 Si–CH₃ and 1.4 OH per nm²", "r²SCAN+rVV10": -1.16, "rev-vdW-DF2": -0.76, "optB88-vdW": -0.56}, {"member": "β-Si₃N₄(0001) with 6.0 OH and 6.0 NH per nm²", "r²SCAN+rVV10": -1.09, "rev-vdW-DF2": -0.71, "optB88-vdW": -0.52}], "agreement": {"margin": 0.05, "all methods": {"on_each_member's_sign": {"agree": 10, "disagree": 0}, "on_each_pair's_order": {"agree": 35, "disagree": 1, "too_close_to_tell": 9}}, "rev-vdW-DF2 against r²SCAN+rVV10": {"on_each_member's_sign": {"agree": 10, "disagree": 0}, "on_each_pair's_order": {"agree": 35, "disagree": 1, "too_close_to_tell": 9}, "mean_difference": 0.297, "mean_absolute_difference_as_percent_of_the_mean_size": 32.4, "mean_absolute_difference_in_changes_between_members_as_percent_of_their_mean_size": 28.4}, "optB88-vdW against r²SCAN+rVV10": {"on_each_member's_sign": {"agree": 10, "disagree": 0}, "on_each_pair's_order": {"agree": 39, "disagree": 0, "too_close_to_tell": 6}, "mean_difference": 0.528, "mean_absolute_difference_as_percent_of_the_mean_size": 57.6, "mean_absolute_difference_in_changes_between_members_as_percent_of_their_mean_size": 20.3}}}]}